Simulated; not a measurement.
{"formula": "SrAl2O4", "space_group": "P2_1", "property": "refractive index and optical absorption", "method": {"name": "r²SCAN by independent particles, moved to HSE06's gap, without excitons, local fields, phonons or spin–orbit coupling", "program": "dft", "known_error": "In our tests on 54 crystals with direct gaps over 1.2 eV, it missed the refractive index measured below the gap by 3% on average, while Abbe numbers were about a quarter too high, and absorption near the edge was often only half the measured."}, "notes": ["The remaining notes are on the crystal's structure and ground state.", "The gap in r²SCAN is typically 20 to 30% too narrow, by our tests."], "values": {"refractive_index_at_long_wavelengths": 1.63, "electronic_permittivity": 2.65, "refractive_index_at_589_nm": 1.64, "birefringence_at_long_wavelengths": 0.01, "birefringence_at_589_nm": 0.009, "abbe_number": 61, "onset_of_direct_absorption_at_1_per_μm_eV": 6.6, "onset_above_band_gap_eV": 0.65, "onset_of_direct_absorption_at_10_per_μm_eV": 7.25, "direct_absorption_at_589_nm_per_μm": 0, "efficiency_of_an_ideal_solar_cell_0.5_μm_thick_by_direct_absorption_percent": 0.0}, "measured": ["Measured: refractive index 1.663 (at 589 nm, greatest principal value).", "Measured: refractive index 1.649 (at 589 nm, least principal value)."], "structure": {"cell": {"a": 5.163, "b": 8.809, "c": 8.446, "beta": 93.5}, "sites": [["Sr", "2a", 0.1991, 0, 0.0302], ["Sr", "2a", 0.2515, 0.993, 0.4898], ["Al", "2a", 0.2001, 0.3229, 0.3199], ["Al", "2a", 0.2224, 0.3247, 0.7081], ["Al", "2a", 0.2711, 0.6547, 0.2001], ["Al", "2a", 0.2882, 0.6619, 0.8099], ["O", "2a", 0.0626, 0.1983, 0.8284], ["O", "2a", 0.0977, 0.8275, 0.7941], ["O", "2a", 0.1015, 0.5092, 0.7323], ["O", "2a", 0.1182, 0.275, 0.513], ["O", "2a", 0.344, 0.5027, 0.3283], ["O", "2a", 0.3537, 0.6064, 0.0082], ["O", "2a", 0.4085, 0.1769, 0.2686], ["O", "2a", 0.4367, 0.8218, 0.264]], "relaxed_in": "r²SCAN", "starting_structure": "a measured one from the Crystallography Open Database"}, "ground_state": {"method": "r²SCAN", "program": "dft", "energy_above_hull_meV_per_atom": 0, "magnetic_order": "none"}, "notes_on_the_results": {"notes": ["Every transition is moved up by 1.03 eV, which makes the least direct gap 6.04 eV, as in HSE06. The band gap in HSE06 is 5.95 eV, and without phonons nothing is absorbed between the two.", "The transition across r²SCAN's least direct gap, at Γ, is weak: its Kane energy 2|p|²/m is 0.21 eV, as a mean over polarisations. That is summed over the 2 transitions within about 0.03 eV of the lowest. The first transition at that point whose mean Kane energy is 1 eV or more lies 0.52 eV higher.", "Direct absorption that is under 1 per μm, but can still matter in a thick piece, begins at the least direct gap of 6.04 eV.", "Some polarisation reaches 1 per μm at 6.55 eV, and at 6.72 eV all of them do, a spread of 0.17 eV.", "Up to 13 eV, the mean ε₂, smoothed, has a peak of 3.1 at 9.8 eV.", "The onsets share the error of HSE06's gap. In our tests on crystals other than halides to which it gave 4 to 6 eV, HSE06 missed 14 measured band gaps by 0.4 eV on average, nearly always too narrow, and 28 edges of absorption by as much, either way."]}, "run_times": {"this_property": ["HSE06 single point with band energies (28 atoms, 16 k-points, bands at 1 k-point): 74 s on 16 vCPUs (AMD EPYC).", "r²SCAN single point with independent-particle optics, 2 runs (28 atoms, 54 k-points): 20 s (1 k-point for the optics, 73 empty bands) and 6.5 min (103 empty bands) on 16 vCPUs (AMD EPYC).", "Together these used 2.2 vCPU-hours."]}}